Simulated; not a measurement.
{"formula": "RhIr(BO3)2", "space_group": "R-3", "property": "elastic stiffness", "method": {"name": "r²SCAN, from the stresses under strains of about 1% with the atoms relaxed, at 0 K", "program": "dft", "known_error": "In our tests of r²SCAN on semiconductors and insulators without moments, the bulk modulus was typically 6% from the measured one (167 crystals), and the shear modulus 4%, mostly too high (57)."}, "notes": ["The constants are the independent ones, in Voigt's notation, with x along a and y in the plane of a and b.", "The first three moduli are a polycrystal's, as Hill's means of Reuss's and Voigt's bounds, and they give the sound speeds and the Debye temperature. The hydrostatic bulk modulus is a single crystal's, in the limit of zero pressure. The minimum conductivity is Cahill's estimate of what vibrations alone would carry in the same solid fully disordered, at high temperature, and isn't the crystal's.", "An elastically stable crystal can still have unstable vibrations.", "The values leave out spin–orbit coupling.", "The remaining notes are on the crystal's structure and ground state.", "In our tests on compounds of Rh, Ir, Pd, Pt or Au with oxygen or a halogen, the gap in r²SCAN was typically 30 to 50% narrower than HSE06's, which may itself be too wide."], "structure": {"cell": {"a": 4.669, "c": 14.492}, "sites": [["Rh", "3a", 0, 0, 0], ["Ir", "3b", 0, 0, 0.5], ["B", "6c", 0, 0, 0.2503], ["O", "18f", 0.0006, 0.2943, 0.25]], "relaxed_in": "r²SCAN", "starting_structure": "a calculated one from the Open Quantum Materials Database"}, "values": {"bulk_modulus_GPa": 237, "shear_modulus_GPa": 114, "young_modulus_GPa": 294, "poisson_ratio": 0.29, "elastically_stable": true, "elastic_constants_GPa": {"C11": 471, "C12": 183, "C13": 176, "C33": 245, "C44": 135, "C14": 53.1, "C15": 4.7}, "density_g_per_cm3": 7.52, "hydrostatic_bulk_modulus_GPa": 223, "bulk_modulus_bounds_GPa": [223, 251], "shear_modulus_bounds_GPa": [102, 126], "universal_anisotropy_index": 1.3, "bulk_over_shear_modulus": 2.08, "young_moduli_along_x_y_z_GPa": [304, 304, 150], "linear_compressibilities_along_x_y_z_per_TPa": [0.7, 0.7, 3.08], "longitudinal_sound_speed_km_per_s": 7.19, "transverse_sound_speed_km_per_s": 3.89, "mean_sound_speed_km_per_s": 4.34, "debye_temperature_K": 619, "minimum_lattice_thermal_conductivity_W_per_m_K": 1.9}, "ground_state": {"method": "r²SCAN", "program": "dft", "energy_above_hull_meV_per_atom": 46, "magnetic_order": "none"}, "run_times": {"this_property": ["r²SCAN relaxation in a fixed cell for the elastic constants, 4 runs (10 atoms, 200 k-points, 4 steps): 6 to 10 s each on 16 vCPUs (AMD EPYC), summing to 33 s."]}}